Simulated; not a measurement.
{"material": "CaNi2Si", "structure_type": "space group P6_3/mmc", "space_group": "P6_3/mmc (194)", "method": "Plane-wave PAW DFT, on a perfect, fully ordered crystal. r²SCAN, PBEsol and RPBE each relaxed it at 0 K within its space group, and searched its primitive cell for a lower electronic or magnetic state. Each keeps its own lattice. The main method is r²SCAN, whose lattice and moments any further method takes, with no such search. Spin–orbit coupling is left out unless it's named. The linearised Boltzmann equation was solved with harmonic phonons and their couplings from density-functional perturbation theory. It leaves out thermal expansion, anharmonicity, defects, and scattering by other electrons or by spins. A mean resistivity is that of the mean conductivity. A mean free path is the Fermi surface's ρλ over the resistivity, unless it's weighted by the current.", "lab_check": "This method missed its lab check. At room temperature the main method differed from the measured phonon-limited resistivities of 10 compounds by a factor of 1.6 on average (7 too low). Studies of one compound can differ by 70%. It differed from 16 less certain values, most of which include defects' resistance, by a factor of 1.9 on average (15 too low).", "conventional_cell_by_method": {"r²SCAN": {"a_A": 3.9624, "c_A": 9.8338}, "PBEsol": {"a_A": 3.9483, "c_A": 9.7305}, "RPBE": {"a_A": 4.0302, "c_A": 10.0325}}, "primitive_cell_in_r²SCAN": {"vectors_A": [[3.9624, 0.0, 0.0], [-1.9812, 3.4316, 0.0], [0.0, 0.0, 9.8338]], "fractional_sites": [["Ca", 0.3333, 0.6667, 0.25], ["Ca", 0.6667, 0.3333, 0.75], ["Ni", 0.3333, 0.6667, 0.5382], ["Ni", 0.6667, 0.3333, 0.0382], ["Ni", 0.6667, 0.3333, 0.4618], ["Ni", 0.3333, 0.6667, 0.9618], ["Si", 0.0, 0.0, 0.0], ["Si", 0.0, 0.0, 0.5]]}, "by_method": {"r²SCAN": {"resistivity_uohm_cm": {"295 K": {"along a": 8.27, "along c": 48.0, "mean": 11.4}, "373 K": {"along a": 10.7, "along c": 62.5, "mean": 14.8}, "673 K": {"along a": 19.7, "along c": 117.0, "mean": 27.3}}, "at_295_K": {"mean_free_path_nm": {"along a": 8.84, "along c": 7.49}, "current_weighted_mean_free_path_nm": {"along a": 9.31, "along c": 9.57}}, "on_the_0_K_Fermi_surface": {"electron_phonon_coupling": 0.338, "transport_coupling": {"along a": 0.344, "along c": 0.314}, "log_mean_phonon_meV": 19.6, "squared_plasma_energy_eV2": {"along a": 43.2, "along c": 7.3}}}, "PBEsol": {"resistivity_uohm_cm": {"295 K": {"along a": 8.04, "along c": 42.6, "mean": 11.0}, "373 K": {"along a": 10.4, "along c": 55.2, "mean": 14.3}, "673 K": {"along a": 19.1, "along c": 103.0, "mean": 26.2}}, "at_295_K": {"mean_free_path_nm": {"along a": 8.88, "along c": 7.44}, "current_weighted_mean_free_path_nm": {"along a": 9.38, "along c": 9.54}}, "on_the_0_K_Fermi_surface": {"electron_phonon_coupling": 0.328, "transport_coupling": {"along a": 0.327, "along c": 0.307}, "log_mean_phonon_meV": 19.1, "squared_plasma_energy_eV2": {"along a": 42.9, "along c": 8.08}}}, "RPBE": {"resistivity_uohm_cm": {"295 K": {"along a": 9.03, "along c": 50.7, "mean": 12.4}, "373 K": {"along a": 11.6, "along c": 65.4, "mean": 16.0}, "673 K": {"along a": 21.3, "along c": 122.0, "mean": 29.3}}, "at_295_K": {"mean_free_path_nm": {"along a": 8.28, "along c": 6.96}, "current_weighted_mean_free_path_nm": {"along a": 8.75, "along c": 9.03}}, "on_the_0_K_Fermi_surface": {"electron_phonon_coupling": 0.34, "transport_coupling": {"along a": 0.337, "along c": 0.312}, "log_mean_phonon_meV": 18.1, "squared_plasma_energy_eV2": {"along a": 39.3, "along c": 6.95}}}}, "mean_resistivity_at_295_K": {"range_across_methods_as_percent_of_their_mean": 12.0, "over_copper's_in_the_same_functional": {"r²SCAN": 6.89, "PBEsol": 6.79, "RPBE": 6.67}}, "convergence_in_r²SCAN_at_295_K": {"meshes": {"electrons": [16, 16, 6], "phonons": [4, 4, 2], "scattering": [16, 16, 8]}, "compared_with": "only a scattering mesh of half the divisions", "largest_change_of_the_resistivity_along_an_axis_percent": -0.3}, "run_times": ["r²SCAN relaxation of the crystal, with a search for lower electronic states, in the DFT code (8 atoms): 128 s on 32 vCPUs (Intel Xeon).", "PBEsol relaxation of the crystal, with a search for lower electronic states, in the DFT code (8 atoms): 42 s on 32 vCPUs (AMD EPYC).", "RPBE relaxation of the crystal, with a search for lower electronic states, in the DFT code (8 atoms): 75 s on 32 vCPUs (AMD EPYC 9755).", "r²SCAN phonons and phonon-limited resistivity, in the DFT code, 2 runs (8 atoms): 812 to 2,129 s each on 32 vCPUs (AMD EPYC, Intel Xeon).", "PBEsol phonons and phonon-limited resistivity, in the DFT code (8 atoms): 68 s on one H100.", "RPBE phonons and phonon-limited resistivity, in the DFT code (8 atoms): 63 s on one H100.", "PBEsol phonons and phonon-limited resistivity, in the DFT code (8 atoms): 514 s on 32 vCPUs (AMD EPYC).", "RPBE phonons and phonon-limited resistivity, in the DFT code (8 atoms): 446 s on 32 vCPUs (AMD EPYC)."]}